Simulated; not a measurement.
{"fragment": "CH2CCH2", "formula": "C3H4", "face": "RhAl(110)", "about": "Part of a network of reactions for the thermal atomic layer deposition of RhAl on itself. The slab was cut from the crystal at rev-vdW-DF2's lattice (a = 2.990 Å), and is 6.4 Å thick, with its lowest 50% of atoms held and Al and Rh outermost. In rev-vdW-DF2 it had the lowest surface energy of 8 endings of 5 low-index faces that aren't polar, each in its smallest cell, at chemical potentials midway between those of the film's equilibria with its two neighbouring solids. In rev-vdW-DF2's tests of this slab with Cl, CO and an adatom, a finer k-mesh than the energies' moved an energy of adsorption by up to 0.04 eV (2.3%), a wider cell (where the site was the same) by 0.009 eV (0.5%), and more held layers by 0.06 eV (3.7%), where the percentages are of those energies' mean size.", "method": "Plane-wave PAW DFT. rev-vdW-DF2 made the structures and vibrations, from starts that learned potentials proposed, and r²SCAN+rVV10, optB88-vdW and RPBE are single points on those structures. optB88-vdW is close kin to rev-vdW-DF2, so their agreement shows little, and RPBE has no dispersion, so it binds large fragments too weakly. A star marks what is adsorbed. Each fragment is alone in its cell on a clean face, where a film that grows is crowded and rough. Energies are electronic, with no zero-point energy unless they say so. The slab is Al32Rh32, with its lowest 32 atoms held, in a cell of 1.01 nm² by 22.5 Å, with a dipole correction. Its k-mesh is 2×2 shifted for structures and 3×3 for energies, which are extrapolated from a Gaussian smearing of 0.2 eV. Each energy had a search for lower electronic states. rev-vdW-DF2's also tested for a magnet, and the other methods have spin only where it found one. Free molecules and solids were relaxed in rev-vdW-DF2 too, in cells and meshes of their own, and each method has one cutoff for them and the slab. Atoms count as bonded within 1.22 times the sum of their covalent radii plus 0.1 Å, and hollows of different stacking aren't told apart. Wavenumbers are with the slab held still, so by the reduced mass the stretch of a bond to one of its atoms is too low, by up to about half where that atom is much the lighter.", "search": "The learned potential PET-MAD relaxed 112 starts, which were made by docking it at random sites. It then tried 64 changes to the lowest. Another learned potential relaxed 144 more starts. DFT relaxed 5 of the proposed structures.", "known_errors": ["Against 9 binding energies of H, O and small molecules on Ru, Rh and Ir, derived from measurements, the mean absolute error was 0.33 eV (29% of the mean size) in rev-vdW-DF2, 0.49 (43%) in r²SCAN+rVV10, 0.33 (29%) in optB88-vdW and 0.29 (25%) in RPBE. In rev-vdW-DF2, all of them were too strong. RPBE's error is mostly that of NH₃ and two alkanes, which it binds too weakly or not at all. In rev-vdW-DF2, 7 differences between them of over 0.2 eV (0.61 on average) were 25% off, and 100% had the right sign. So rev-vdW-DF2 missed our pass mark (0.2 eV and 25%, with differences under 50% off and 85% right in sign). Trends between faces are barely tested. No measured case had a halogen, a precursor or a large ligand, or was on Mo or a compound.", "A random 75 early fragments were searched again, about three times as hard and from another seed. In rev-vdW-DF2 that found a state over 0.1 eV lower (3% of a mean formation energy) in 6 of them, by at most 0.8 eV. The larger ones among them had had about 50 to 65 starts on PET-MAD, where later ones have 112."], "first_starts_that_became_something_else_on_PET-MAD": {"cyclo[CCH2CH2]*": 1}, "adsorption_energy_eV": {"reaction": "CH2CCH2(g) → CH2CCH2*", "rev-vdW-DF2": -1.63, "r²SCAN+rVV10": -1.8, "optB88-vdW": -1.57, "RPBE": -0.65, "range": "1.15 eV, 81% of their mean size (0.23 eV without RPBE)", "signs": "agree"}, "formation_energy_eV": {"reaction": "3 CH4(g) → CH2CCH2* + 4 H2(g)", "rev-vdW-DF2": 3.08, "r²SCAN+rVV10": 3.4, "optB88-vdW": 3.07, "RPBE": 4.19, "range": "1.12 eV, 33% of their mean size (0.33 eV without RPBE)", "signs": "agree"}, "desorption": {"about": "Whole, by detailed balance with an ideal gas, assuming that every collision sticks with no barrier, on 15 sites a nm². It may react sooner. The adsorbate's atoms vibrate harmonically on a rigid slab, with imaginary modes and those under 50 cm⁻¹ raised to that, which understates the entropy of what is loosely bound.", "°C": [200, 300, 400], "rev-vdW-DF2_zero_point_change_on_adsorbing_eV": 0.07, "free_energy_of_adsorption_at_10_Pa_eV": {"rev-vdW-DF2": [-0.29, -0.03, 0.24], "r²SCAN+rVV10": [-0.47, -0.2, 0.07], "optB88-vdW": [-0.24, 0.03, 0.3], "RPBE": [0.68, 0.95, 1.22]}, "log10_rate_constant_per_s": {"rev-vdW-DF2": [1.0, 3.8, 5.8], "r²SCAN+rVV10": [-0.9, 2.3, 4.5], "optB88-vdW": [1.6, 4.3, 6.3], "RPBE": [11.4, 12.4, 13.2], "range": [12.3, 10.1, 8.7], "range_without_RPBE": [2.5, 2.0, 1.8]}}, "in_rev-vdW-DF2": {"bonded": "C to 1 Rh (×2); C to 1 Al and 2 Rh", "bonds_to_the_slab_Å": {"C1–Rh(s)": [2.19], "C4–Al(s)": [2.0], "C4–Rh(s)": [2.54, 2.54], "C5–Rh(s)": [2.19]}, "own_bonds_Å": {"C1–H2": 1.1, "C1–H3": 1.1, "C1–C4": 1.44, "C4–C5": 1.44, "C5–H6": 1.1, "C5–H7": 1.1}, "bader_charge_e": -0.86, "bader_charges_e": {"C1": -0.13, "H2": 0.01, "H3": 0.01, "C4": -0.65, "C5": -0.13, "H6": 0.01, "H7": 0.01}, "work_function_eV": {"clean": 5.05, "with_it": 4.79}, "d_band_centre_of_the_bonded_atoms_when_clean_eV": -1.61, "largest_move_of_a_slab_atom_Å": 0.26, "wavenumbers_cm-1": "85 188 196 342 350 455 510 679 718 872 931 948 966 1151 1261 1428 1436 2955 2956 3027 3028", "poses_and_their_eV_above_it_on_the_structures_mesh": [["C to 1 Rh (×2); C to 1 Al and 2 Rh", 0.0], ["C to 1 Al and 1 Rh (×2); C to 1 Rh", 0.32], ["C to 1 Al; C to 1 Al and 1 Rh; C to 1 Rh", 0.35], ["C to 1 Rh (×2)", 0.42], ["C to 1 Al (×2); C to 2 Al and 1 Rh", 0.63]], "structure_Å": "C1 0.00 0.00 2.03; H2 0.72 -0.53 2.67; H3 -0.10 1.05 2.32; C4 -1.20 -0.68 1.65; C5 -1.44 -2.05 2.03; H6 -2.47 -2.31 2.32; H7 -0.70 -2.55 2.67; Rh(s) 0.53 -0.06 -0.09; Al(s) -2.30 0.09 0.17; Rh(s) -1.21 -2.53 -0.09"}, "run_times": ["a search for a fragment's poses with the learned potential PET-MAD (71 atoms): 244 s on 16 vCPUs (AMD EPYC).", "relaxations with a learned potential, and not DFT (71 atoms): 17 s on one shared H100.", "rev-vdW-DF2 relaxation of a slab, 6 runs (64 to 71 atoms): 21 to 112 s each on 16 vCPUs (AMD EPYC, Intel Xeon).", "rev-vdW-DF2 single point on a slab, with a search for lower electronic states, 3 runs (64 to 71 atoms): 12 to 189 s each on 16 vCPUs (AMD EPYC).", "r²SCAN+rVV10 single point on a slab, with a search for lower electronic states, 2 runs (64 to 71 atoms): 55 to 73 s each on 16 vCPUs (AMD EPYC).", "optB88-vdW single point on a slab, with a search for lower electronic states, 2 runs (64 to 71 atoms): 19 to 24 s each on 16 vCPUs (AMD EPYC).", "RPBE single point on a slab, with a search for lower electronic states, 2 runs (64 to 71 atoms): 16 to 21 s each on 16 vCPUs (AMD EPYC).", "rev-vdW-DF2 force constants of an adsorbate by finite differences in the DFT code, 2 runs (71 atoms): 349 to 1,166 s each on 16 vCPUs (AMD EPYC, Intel Xeon)."]}